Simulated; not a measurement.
{"formula": "Ca2YTaO6", "space_group": "Pc", "property": "orbital make-up of the electronic states", "method": {"name": "r²SCAN, with Löwdin's projections of the states", "program": "our DFT code", "known_error": "In our tests on 61 crystals, our DFT code and VASP agreed within 0.05 eV on a centre and 1 point on a share nine times in ten, but another choice of orbitals often changes a share by 10 to 60% of itself, and typically moves a centre by 0.1 eV, or by 0.3 for an early metal's d and 0.7 for a metal's p."}, "notes": ["Our DFT code projects the states on free atoms' orbitals, made orthogonal by Löwdin's method, and our own script averages over energy, so counts and shares are approximate.", "A shell's centre is the mean energy of the middle 80% of its filled states, over all its element's atoms, and its marks are the means around their 10% and 90% points. Its count includes its share of the bonds, so a formally empty shell has one too.", "What a shell has below the lowest energy that is counted, as in the 2s bands of N, O and F, is left out, so its count can be short.", "Energies are from the valence-band top, and states are counted down to −12 eV. A shell may have gaps between its marks, so its centre is a mean and needn't be a level. Weight in a distant band can pull a mark far out, and the centre too.", "The shares of the highest filled and the lowest empty state are means over any states that are degenerate with them. Those within 0.3 eV can differ, since a flatter band nearby can outweigh that state.", "The rest of the states lies in shells that aren't named, such as most elements' outer s, or in no orbital, as between the atoms. Most metals' empty p shells aren't projected on, so their neighbours' counts and shares take in part of that weight.", "The empty d shell of Ca is projected on for the shares, and not for the counts.", "The d shells of Ca and Y are wide enough to take in part of the neighbours' states, so their weight in the filled states can be too high.", "These states are calculated without spin–orbit coupling, which would split Ta 5d.", "The remaining notes are on the crystal's structure and ground state.", "In a wide-gap oxide of Ti, V, Nb, Ta, Mo or W, the gap in r²SCAN is typically 0 to 15% below the measured edge of absorption, by our tests."], "values": {"filled_shells": {"Y 4d": {"electrons_per_atom": 1.2, "centre_eV": -2.21, "lower_mark_eV": -3.5, "upper_mark_eV": -0.7}, "Ta 5d": {"electrons_per_atom": 2.3, "centre_eV": -3.18, "lower_mark_eV": -3.7, "upper_mark_eV": -2.3}, "O 2p": {"electrons_per_atom": 5.1, "centre_eV": -1.61, "lower_mark_eV": -3.4, "upper_mark_eV": -0.3}}, "shares_within_0.3_eV_of_the_valence_band_top_percent": {"O 2p": 95, "Ca 3d": 2, "Y 4d": 1, "the rest": 2}, "shares_within_0.3_eV_of_the_conduction_band_bottom_percent": {"Ta 5d": 60, "O 2p": 15, "Y 4d": 11, "Ca 3d": 10, "the rest": 4}, "shares_of_the_highest_filled_state_percent": {"O 2p": 96, "Ca 3d": 1, "Y 4d": 1, "the rest": 2}, "shares_of_the_lowest_empty_state_percent": {"Ta 5d": 61, "Y 4d": 15, "O 2p": 11, "Ca 3d": 10, "the rest": 3}}, "structure": {"cell": {"a": 5.54, "b": 5.838, "c": 9.725, "beta": 124.04}, "sites": [["Ca", "2a", 0, 0.1978, 0], ["Ca", "2a", 0.2318, 0.2483, 0.7465], ["Y", "2a", 0.4541, 0.3093, 0.4827], ["Ta", "2a", 0.7346, 0.2425, 0.2492], ["O", "2a", 0.0921, 0.0699, 0.3127], ["O", "2a", 0.3939, 0.4144, 0.2074], ["O", "2a", 0.5113, 0.0538, 0.6743], ["O", "2a", 0.6227, 0.3191, 0.0226], ["O", "2a", 0.8268, 0.182, 0.4792], ["O", "2a", 1.0003, 0.485, 0.8339]], "relaxed_in": "r²SCAN", "starting_structure": "a guess, made by putting other elements into another crystal's structure, and relaxing or resizing it with learned potentials"}, "ground_state": {"method": "r²SCAN", "program": "our DFT code", "energy_above_hull_meV_per_atom": 15, "magnetic_order": "none"}, "notes_on_the_results": {"notes": ["The remaining notes are on the crystal's structure and ground state.", "Another structure of this formula, one from Alexandria in space group P2_1/c, lies 13 meV per atom below the crystal."]}, "run_times": {"this_property": ["Our DFT code, r²SCAN single point with density of states, 2 runs (20 atoms, 75 k-points, 700-point k-mesh for the density of states): 65 to 77 s each on 16 vCPUs (AMD EPYC).", "Of these, the runs added for the analysis of the shells (methods run: r²SCAN) used 21 vCPU-minutes.", "Of these, the runs added for the analysis of the band edges (methods run: r²SCAN) used 17 vCPU-minutes.", "A calculation may also rest on runs that weren't added for it."]}}